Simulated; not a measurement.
{"formula": "Sr3Tl5", "space_group": "Cmcm", "property": "optical response and colour of a metal", "method": {"name": "r²SCAN", "program": "dft", "known_error": "In our tests on 21 metals, its reflectance near 633 nm missed the measured one by 4 percentage points in the median, but by 19 to 28 in copper, TiN and AuAl₂, and in an earlier test by 38 in VN."}, "notes": ["The spectrum is that of independent particles, without local fields or spin–orbit coupling. The free electrons' damping isn't calculated, but taken as 0.1 eV. The transitions between bands are smeared by 0.1 eV, and their lifetimes, which would smooth peaks and dips, are left out.", "A reflectance is a flat surface's at normal incidence, and the colour is that of its mirror reflection in daylight. They and ε are means over polarisations. The film is free-standing and has that mean ε, and the sunlight is AM1.5G. The sphere is far smaller than the wavelength, and a value for a range is a mean over photon energy.", "The lowest plasmon is taken as the first energy at which ε₁ rises through zero with an ε₂ under 2, or under 5 if that zero is sharp. The strongest peak of energy loss can lie far higher. Over 8 eV ε₁ often grazes zero, so the plasmon can be many eV wide, and another zero could have counted. Its energy hasn't been tested against measurement."], "values": {"unscreened_plasma_energy_of_free_electrons_eV": 2.77, "least_unscreened_plasma_energy_over_polarisations_eV": 2.56, "polarisation_of_plasmon_and_onset": "along c", "lowest_plasmon_eV": 9.91, "interband_onset_eV": null, "reflectance_percent": {"450 nm": 62, "550 nm": 65, "633 nm": 69, "650 nm": 69}, "permittivity_at_633_nm": {"ε1": -12, "ε2": 14}, "interband_ε2": {"0.5 eV": 92, "0.75 eV": 71, "1 eV": 52, "1.25 eV": 36, "1.5 eV": 25, "2 eV": 13, "3 eV": 6.1, "5 eV": 4.8}, "plasmonic_quality_−ε1/ε2_at_633_nm": 0.87, "colour_CIELAB": {"L*": 85, "a*": 1, "b*": 4, "C*": 4}, "sunlight_absorbed_by_an_opaque_piece_percent": 31, "daylight_through_a_10_nm_film_percent": 33, "width_of_hyperbolic_range_eV": 0.0, "absorption_of_a_small_sphere_in_water_um2_per_um3": {"400 to 700 nm": 26, "700 to 1350 nm": 4.1}, "mean_interband_ε2_from_800_to_2500_nm": 52}, "structure": {"cell": {"a": 10.666, "b": 8.729, "c": 11.117}, "sites": [["Sr", "4c", 0, 0.1108, 0.25], ["Sr", "8e", 0.2917, 0, 0], ["Tl", "4c", 0, 0.497, 0.25], ["Tl", "8f", 0, 0.1949, 0.5456], ["Tl", "8g", 0.2029, 0.7718, 0.25]], "relaxed_in": "r²SCAN", "starting_structure": "a calculated one from the Materials Project"}, "ground_state": {"method": "r²SCAN", "program": "dft", "energy_above_hull_meV_per_atom": 22, "magnetic_order": "none"}, "notes_on_the_results": {"notes": ["The free electrons' plasma energy is 2.77 eV (2.6 along a, 2.7 along b and 3.1 along c). The plasmon is given for light polarised along c, where the crystal conducts best. With the transitions between bands, the lowest plasmon lies at 9.91 eV, where that polarisation's ε₁ rises through zero and ε₂, with the free electrons' part, is 0.48.", "For light polarised along c, the ε₂ of the transitions between bands is already over 1 at 0.3 eV, the lowest energy that is looked at, so no onset is given. A clear window, in which it stays under 1 just above the plasmon, is looked for only where the plasmon lies under 5 eV.", "At 633 nm, by axis, ε is −13 + 13i along a, −14 + 12i along b and −8.5 + 15i along c. Depending on the polarisation, it reflects 70% along a, 73% along b and 63% along c, a contrast of 11 points by the unrounded values.", "The absorption of a small sphere of it in water has no strong, clear peak between 0.5 and 5 eV, but rises to 90 μm² per μm³ by 5 eV. The sphere's plasmon needs ε₁ near −3.5 and a small ε₂.", "From 0.3 eV, the lowest energy that is looked at, to 0.71 eV, ε₁ is negative for one polarisation and positive for another. But to count as hyperbolic it has to be larger in size than ε₂ in both, and no such range is 0.05 eV wide. Within that stretch it comes nearest at 0.56 eV, where ε is 8.1 + 86i along a, 1.9 + 101i along b and −30 + 85i along c."]}, "run_times": {"this_property": ["r²SCAN single point with independent-particle optics (16 atoms, 144 k-points, 168 empty bands): 35 min on 16 vCPUs (AMD EPYC)."]}}